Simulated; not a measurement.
{"formula": "Sr7Sn(BO3)6", "space_group": "R-3", "property": "infrared spectrum", "method": {"name": "r²SCAN, from the harmonic vibrations at Γ and the Born charges", "program": "dft", "known_error": "In our tests of r²SCAN on 200 measured infrared and Raman lines of 41 crystals, half of the frequencies were within 1.6% and nine in ten within 7%, soft ones worst, but no intensity was compared with a measurement."}, "notes": ["By symmetry, the optical modes are 15Ag + 15Eg, seen in Raman spectra alone; and 16Au + 16Eu, seen in infrared spectra alone.", "Only a few kinds of bond are examined in naming a mode's motion, so it may also stretch others.", "The lines are at their harmonic, transverse frequencies. Stability away from Γ wasn't calculated. Intensities are areas, averaged over directions and for a mole of the formula as it's written. A relative one has the largest as 100, and is null where symmetry forbids the line. Brackets give the direction of the field that is absorbed. Only the main shares of the kinetic energy are given.", "The values leave out spin–orbit coupling.", "The remaining notes are on the crystal's structure and ground state.", "The gap in r²SCAN is typically 20 to 30% too narrow, by our tests."], "caution": "Some of these results are doubtful; see the notes after them.", "values": {"infrared_active_lines": 32, "strongest_line_cm-1": 1175, "its_intensity_km_per_mol": 6248, "total_intensity_km_per_mol": 22357, "highest_polar_longitudinal_frequency_cm-1": 1375, "lines": [{"frequency_cm-1": 73, "symmetry": "Eu (⊥ c)", "relative_intensity": 3, "raman_active": false, "kinetic_energy": "Sr 79%, O 16%"}, {"frequency_cm-1": 78, "symmetry": "Au (∥ c)", "relative_intensity": 0, "raman_active": false, "kinetic_energy": "Sr 73%, O 24%"}, {"frequency_cm-1": 81, "symmetry": "Ag", "relative_intensity": null, "raman_active": true, "kinetic_energy": "Sr 68%, O 30%"}, {"frequency_cm-1": 89, "symmetry": "Eg", "relative_intensity": null, "raman_active": true, "kinetic_energy": "Sr 92%"}, {"frequency_cm-1": 94, "symmetry": "Ag", "relative_intensity": null, "raman_active": true, "kinetic_energy": "Sr 84%, O 15%"}, {"frequency_cm-1": 99, "symmetry": "Au (∥ c)", "relative_intensity": 4, "raman_active": false, "kinetic_energy": "Sr 59%, O 32%"}, {"frequency_cm-1": 112, "symmetry": "Eu (⊥ c)", "relative_intensity": 0, "raman_active": false, "kinetic_energy": "Sr 87%"}, {"frequency_cm-1": 128, "symmetry": "Ag", "relative_intensity": null, "raman_active": true, "kinetic_energy": "O 50%, Sr 41%"}, {"frequency_cm-1": 132, "symmetry": "Eg", "relative_intensity": null, "raman_active": true, "kinetic_energy": "Sr 92%"}, {"frequency_cm-1": 132, "symmetry": "Eu (⊥ c)", "relative_intensity": 8, "raman_active": false, "kinetic_energy": "Sr 55%, O 26%, Sn 16%"}, {"frequency_cm-1": 136, "symmetry": "Au (∥ c)", "relative_intensity": 0, "raman_active": false, "kinetic_energy": "Sr 57%, Sn 27%"}, {"frequency_cm-1": 144, "symmetry": "Ag", "relative_intensity": null, "raman_active": true, "kinetic_energy": "Sr 71%, O 26%"}, {"frequency_cm-1": 151, "symmetry": "Au (∥ c)", "relative_intensity": 0, "raman_active": false, "kinetic_energy": "Sr 67%, O 27%"}, {"frequency_cm-1": 161, "symmetry": "Eu (⊥ c)", "relative_intensity": 2, "raman_active": false, "kinetic_energy": "O 52%, Sr 23%, Sn 20%"}, {"frequency_cm-1": 165, "symmetry": "Eg", "relative_intensity": null, "raman_active": true, "kinetic_energy": "Sr 61%, O 35%"}, {"frequency_cm-1": 172, "symmetry": "Eg", "relative_intensity": null, "raman_active": true, "kinetic_energy": "O 58%, Sr 32%", "motion": "shifts BO₃ groups"}, {"frequency_cm-1": 183, "symmetry": "Eu (⊥ c)", "relative_intensity": 13, "raman_active": false, "kinetic_energy": "O 53%, Sr 39%"}, {"frequency_cm-1": 204, "symmetry": "Au (∥ c)", "relative_intensity": 0, "raman_active": false, "kinetic_energy": "Sr 43%, O 31%, Sn 24%"}, {"frequency_cm-1": 208, "symmetry": "Ag", "relative_intensity": null, "raman_active": true, "kinetic_energy": "O 80%, Sr 17%", "motion": "turns BO₃ groups"}, {"frequency_cm-1": 209, "symmetry": "Eu (⊥ c)", "relative_intensity": 6, "raman_active": false, "kinetic_energy": "O 64%, Sr 27%"}, {"frequency_cm-1": 211, "symmetry": "Eg", "relative_intensity": null, "raman_active": true, "kinetic_energy": "O 83%", "motion": "turns BO₃ groups"}, {"frequency_cm-1": 219, "symmetry": "Au (∥ c)", "relative_intensity": 8, "raman_active": false, "kinetic_energy": "O 77%", "motion": "shifts BO₃ groups"}, {"frequency_cm-1": 223, "symmetry": "Ag", "relative_intensity": null, "raman_active": true, "kinetic_energy": "O 83%"}, {"frequency_cm-1": 235, "symmetry": "Eu (⊥ c)", "relative_intensity": 11, "raman_active": false, "kinetic_energy": "O 75%, Sr 16%", "motion": "turns BO₃ groups"}, {"frequency_cm-1": 238, "symmetry": "Eg", "relative_intensity": null, "raman_active": true, "kinetic_energy": "O 87%", "motion": "turns BO₃ groups"}, {"frequency_cm-1": 252, "symmetry": "Au (∥ c)", "relative_intensity": 17, "raman_active": false, "kinetic_energy": "O 68%, Sr 16%"}, {"frequency_cm-1": 265, "symmetry": "Ag", "relative_intensity": null, "raman_active": true, "kinetic_energy": "O 79%", "motion": "shifts BO₃ groups"}, {"frequency_cm-1": 270, "symmetry": "Au (∥ c)", "relative_intensity": 0, "raman_active": false, "kinetic_energy": "O 84%", "motion": "turns BO₃ groups"}, {"frequency_cm-1": 275, "symmetry": "Eg", "relative_intensity": null, "raman_active": true, "kinetic_energy": "O 90%"}, {"frequency_cm-1": 278, "symmetry": "Eu (⊥ c)", "relative_intensity": 11, "raman_active": false, "kinetic_energy": "O 78%"}, {"frequency_cm-1": 289, "symmetry": "Eg", "relative_intensity": null, "raman_active": true, "kinetic_energy": "O 84%", "motion": "shifts BO₃ groups"}, {"frequency_cm-1": 307, "symmetry": "Au (∥ c)", "relative_intensity": 0, "raman_active": false, "kinetic_energy": "O 82%"}, {"frequency_cm-1": 312, "symmetry": "Eu (⊥ c)", "relative_intensity": 0, "raman_active": false, "kinetic_energy": "O 81%"}, {"frequency_cm-1": 313, "symmetry": "Eg", "relative_intensity": null, "raman_active": true, "kinetic_energy": "O 91%", "motion": "turns BO₃ groups"}, {"frequency_cm-1": 342, "symmetry": "Ag", "relative_intensity": null, "raman_active": true, "kinetic_energy": "O 90%", "motion": "turns BO₃ groups"}, {"frequency_cm-1": 351, "symmetry": "Ag", "relative_intensity": null, "raman_active": true, "kinetic_energy": "O 87%"}, {"frequency_cm-1": 362, "symmetry": "Au (∥ c)", "relative_intensity": 6, "raman_active": false, "kinetic_energy": "O 84%"}, {"frequency_cm-1": 362, "symmetry": "Eu (⊥ c)", "relative_intensity": 9, "raman_active": false, "kinetic_energy": "O 68%, Sn 26%"}, {"frequency_cm-1": 583, "symmetry": "Ag", "relative_intensity": null, "raman_active": true, "kinetic_energy": "O 93%", "motion": "bends BO₃ groups"}, {"frequency_cm-1": 585, "symmetry": "Eu (⊥ c)", "relative_intensity": 3, "raman_active": false, "kinetic_energy": "O 92%", "motion": "bends BO₃ groups"}, {"frequency_cm-1": 585, "symmetry": "Eg", "relative_intensity": null, "raman_active": true, "kinetic_energy": "O 92%", "motion": "bends BO₃ groups"}, {"frequency_cm-1": 589, "symmetry": "Au (∥ c)", "relative_intensity": 0, "raman_active": false, "kinetic_energy": "O 92%", "motion": "bends BO₃ groups"}, {"frequency_cm-1": 619, "symmetry": "Au (∥ c)", "relative_intensity": 0, "raman_active": false, "kinetic_energy": "O 88%", "motion": "bends BO₃ groups"}, {"frequency_cm-1": 620, "symmetry": "Eg", "relative_intensity": null, "raman_active": true, "kinetic_energy": "O 89%", "motion": "bends BO₃ groups"}, {"frequency_cm-1": 625, "symmetry": "Ag", "relative_intensity": null, "raman_active": true, "kinetic_energy": "O 84%, B 16%", "motion": "bends BO₃ groups"}, {"frequency_cm-1": 636, "symmetry": "Eu (⊥ c)", "relative_intensity": 0, "raman_active": false, "kinetic_energy": "O 87%", "motion": "bends BO₃ groups"}, {"frequency_cm-1": 737, "symmetry": "Eu (⊥ c)", "relative_intensity": 16, "raman_active": false, "kinetic_energy": "B 80%, O 20%", "motion": "bends BO₃ groups"}, {"frequency_cm-1": 743, "symmetry": "Au (∥ c)", "relative_intensity": 2, "raman_active": false, "kinetic_energy": "B 78%, O 22%", "motion": "bends BO₃ groups"}, {"frequency_cm-1": 754, "symmetry": "Eg", "relative_intensity": null, "raman_active": true, "kinetic_energy": "B 78%, O 22%", "motion": "bends BO₃ groups"}, {"frequency_cm-1": 758, "symmetry": "Ag", "relative_intensity": null, "raman_active": true, "kinetic_energy": "B 75%, O 25%", "motion": "bends BO₃ groups"}, {"frequency_cm-1": 926, "symmetry": "Au (∥ c)", "relative_intensity": 5, "raman_active": false, "kinetic_energy": "O 98%", "motion": "stretches B–O symmetrically"}, {"frequency_cm-1": 930, "symmetry": "Eg", "relative_intensity": null, "raman_active": true, "kinetic_energy": "O 98%", "motion": "stretches B–O symmetrically"}, {"frequency_cm-1": 941, "symmetry": "Eu (⊥ c)", "relative_intensity": 0, "raman_active": false, "kinetic_energy": "O 99%", "motion": "stretches B–O symmetrically"}, {"frequency_cm-1": 950, "symmetry": "Ag", "relative_intensity": null, "raman_active": true, "kinetic_energy": "O 100%", "motion": "stretches B–O symmetrically"}, {"frequency_cm-1": 1166, "symmetry": "Eg", "relative_intensity": null, "raman_active": true, "kinetic_energy": "B 72%, O 28%", "motion": "stretches B–O antisymmetrically"}, {"frequency_cm-1": 1175, "symmetry": "Au (∥ c)", "relative_intensity": 100, "raman_active": false, "kinetic_energy": "B 74%, O 26%", "motion": "stretches B–O antisymmetrically"}, {"frequency_cm-1": 1217, "symmetry": "Eu (⊥ c)", "relative_intensity": 34, "raman_active": false, "kinetic_energy": "B 71%, O 29%", "motion": "stretches B–O antisymmetrically"}, {"frequency_cm-1": 1270, "symmetry": "Ag", "relative_intensity": null, "raman_active": true, "kinetic_energy": "B 68%, O 31%", "motion": "stretches B–O antisymmetrically"}, {"frequency_cm-1": 1320, "symmetry": "Eu (⊥ c)", "relative_intensity": 96, "raman_active": false, "kinetic_energy": "B 74%, O 26%", "motion": "stretches B–O antisymmetrically"}, {"frequency_cm-1": 1330, "symmetry": "Ag", "relative_intensity": null, "raman_active": true, "kinetic_energy": "B 74%, O 26%", "motion": "stretches B–O antisymmetrically"}, {"frequency_cm-1": 1335, "symmetry": "Eg", "relative_intensity": null, "raman_active": true, "kinetic_energy": "B 73%, O 27%", "motion": "stretches B–O antisymmetrically"}, {"frequency_cm-1": 1350, "symmetry": "Au (∥ c)", "relative_intensity": 0, "raman_active": false, "kinetic_energy": "B 73%, O 27%", "motion": "stretches B–O antisymmetrically"}]}, "structure": {"cell": {"a": 12.474, "c": 9.245}, "sites": [["Sr", "3a", 0, 0, 0], ["Sr", "18f", 0.0349, 0.4643, 0.3068], ["Sn", "3b", 0, 0, 0.5], ["B", "18f", 0.0561, 0.1953, 0.2453], ["O", "18f", 0.0047, 0.2609, 0.191], ["O", "18f", 0.0294, 0.1559, 0.3903], ["O", "18f", 0.0363, 0.8644, 0.1684]], "relaxed_in": "r²SCAN", "starting_structure": "a calculated one from the Materials Cloud three-dimensional crystals database, as copied in the data set Massive Atomic Diversity"}, "ground_state": {"method": "r²SCAN", "program": "dft", "energy_above_hull_meV_per_atom": 0, "magnetic_order": "none"}, "notes_on_the_results": {"notes": ["The second strongest line, at 1320 cm⁻¹, is 96% as strong as the strongest, so a small error could make them change places.", "The Born charges, as means over directions and each element's atoms, are 2.49 for Sr, 4.00 for Sn, 2.00 for B and −1.86 for O. A line's dipole needn't follow from the mean Born charges, since their principal values run from 0.59 to 2.83 for B and from −2.81 to −1.31 for O."]}, "run_times": {"this_property": ["r²SCAN DFPT Γ-point phonons, permittivity and Born charges with their ground state (32 atoms, 3×3×3 k-mesh, further k-points of its own for the field's response): 95 s on 16 vCPUs (Intel Xeon)."]}}